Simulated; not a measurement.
{"property": "capture of carriers at a defect's level", "host": "β-Si₃N₄", "formula": "Si3N4", "space_group": "P6_3/m", "defect": "Si on a site of N next to Ti on a site of Si", "symbol": "Si_N–Ti_Si", "level": "(0/-1)", "lies_on": "site 2 of N's 2 kinds (3 Si at a mean 1.74 Å in the crystal)", "method": "Every value is calculated by DFT, and not measured, in our plane-wave PAW DFT code. Each is under its method's name: the screened hybrid HSE06; DD-r²SCAN, which is r²SCAN with a share of 1/ε∞ = 0.248 of unscreened exact exchange; the middle-range hybrid HISS; or plain r²SCAN, whose gap is too narrow. The cell has 168 sites, on r²SCAN's lattice, with one mean-value k-point and smooth cutoffs centred on 480 eV (HSE06 and HISS) and 510 eV (DD-r²SCAN and r²SCAN). Each charge's start came from a search of many sites, shapes and spins in r²SCAN and HSE06, on an earlier build. HSE06 relaxed those starts. To find two states that a downhill path joins, one charge's structure is then given the other charge and relaxed. Each method relaxed both states at those spins, and followed each along the line through the minima, with closed shells kept unpolarised. Lower electronic states were searched for at both minima's structures, and not at the other points. The points take a looser SCF tolerance than the default, which moved a test's energy by under 0.2 meV. Where the carrier leaves its orbital on the defect, the difference of the two curves is extended as a straight line. Levels have Kumagai and Oba's correction (Phys. Rev. B 89, 195205), and count from that method's own band edges. The ions beyond the cell are added, as a second vibration that a point charge displaces, to the relaxation energies, Huang–Rhys factors, light, barriers and cross-sections. Cross-sections follow Alkauskas, Yan and Van de Walle (Phys. Rev. B 90, 075202), on each method's anharmonic curves. All take HSE06's electron–phonon coupling with the bands within 26 meV of the edge, uncorrected for the cell's charge, and a point charge's Sommerfeld factor at HSE06's harmonic mean mass. That analysis is by our own code. There is no spin–orbit coupling, dispersion term, vibrational entropy or narrowing of the gap by vibrations.", "lab_check": {"result": "This kind missed most of the marks that were set before it was compared with measurements. Only its levels passed. The figures are HSE06's, mostly for Si, Ge and GaN, and no gate oxide or silicon nitride was checked.", "levels": "Passed in HSE06 and DD-r²SCAN, and missed in the other two. 55 of 57 were found, and missed by 0.13 eV on average (10% of the gap), and by up to 0.67. DD-r²SCAN's missed by 0.13, HISS's by 0.18 and r²SCAN's by 0.28. Differences within a host missed by 0.14 eV, which is 90% of their mean size, though those over 0.2 eV had the right sign in 93% of pairs. The only three in oxides (Ga₂O₃ and ZnO) were all about 0.4 eV too shallow (34 to 71% of their depth). HSE06's gaps of GaN and AlN are 8% too narrow, and the other hybrids' 5 to 16% too wide. Oxides' gaps may be further off.", "relaxation_energies": "Missed. 20 were too large by 0.17 eV on average (53% of the measured mean), as an offset and not a factor, and the other hybrids' were larger still. In GaN about 0.07 eV of that comes from how the measured ones are defined. Changes within a host were good to 28%, and those over 0.1 eV had the right sign in 96% of pairs. Ten phonon energies were 37% too low, largely as they leave out the ions beyond the cell.", "light": "Missed. All 16 energies were too low, by 0.45 eV on average (17%; DD-r²SCAN's missed by 12% and HISS's by 11%) and by up to 1.3 in ZnO, though changes over 0.2 eV within a host all had the right sign. Ten widths in GaN were within 11% on average, but their order was unreliable.", "cross_sections": "Missed badly. 30 of 44 got a value. The 16 that release under three times their relaxation energy were off by a median factor of 10, and by up to 10⁵. The other 14 were off by a median factor of about 6,000, and by up to 10¹⁰ or more, nearly all too low, as were all 7 at attractive centres.", "barriers": "Missed. The cross-sections' own had a value for only 11, which missed by 0.02 eV on average, or as much as their size. Of the 16 classical barriers on the curves, 8 were under 0.1 eV, and the rest were 0.12 to 2.3 eV. So a high barrier or a small cross-section here doesn't show that the real capture is slow."}, "known_error": "A random sample, of 69 levels of 25 defects, was repeated in HSE06 in a cell about twice as large, at one k-point. In gaps over 2 eV the levels moved by 0.3% of the gap on average, the relaxation energies by 1.5% of their mean and the barriers by 5% of theirs. In narrower gaps those were 1.3%, 7% and 27%, the last mostly in a few cases. Cross-sections typically moved under twofold, but at worst by over 10⁵ (in Ge). By the later, fuller set of those repeats, about one in nine distances between the minima, and one in seven Huang–Rhys factors, moved by 10% or more. Searching 26 crossings in all coordinates changed their barriers by about 20% of their mean, and lowered 5 by over 0.1 eV. In a small cell, VASP's HSE06 repeated 172 sums of the two relaxation energies to 0.3% of their mean in the wider gaps, and to 0.5% in the narrower. In one more it ended in another electronic state, and was 55% higher. A barrier that rests on an extended curve is rough. Searching 61 defects again, with three times the random moves, found a lower state at 7 of their 183 stable charges (4%).", "definitions": "Q is the mass-weighted distance along the straight line from the higher charge's minimum (x = 0) to the lower's (x = 1). A charge's relaxation energy is its energy at the other's structure above its own minimum. Its phonon energy is from the cell's curvature along Q about that minimum, and its Huang–Rhys factor counts the phonons in its relaxation. A barrier on the curves is the least classical energy at which the two states meet, with the carrier at its band's edge. Tunnelling or a crossing off the line can make a real activation energy far lower, and a repulsive centre's field adds to it. Marcus's is (released − λ)²/4λ, for the mean relaxation energy λ, where the two are within twofold. A capture is inverted if it releases more than the final charge's relaxation energy. Light's energies are vertical ones, between the level and that band's edge. They're given where they lie in the gap and both charges keep the carrier on the defect, and don't show that it glows. A width is at half height, for a Gaussian. It takes one vibration along the line for all those in the cell, and so is narrower than they would give wherever soft and stiff ones both take part. A cross-section is for direct capture by many phonons alone, into one final structure, and is the coefficient over √(3kT/m), with the density-of-states mass. It leaves out capture through excited or hydrogen-like states, other vibrations, Auger capture and light, so a real one can be far larger. The carrier is taken to be in its band, though many oxides trap holes by themselves. A host's atom between the sites, with an empty site beside it, has sometimes just swung aside by about 1 Å, with its bonds whole. A small v is a vacancy.", "notes_with_values_in_HSE06_unless_they_name_another_method": ["Some of these results are doubtful; see the notes after them."], "band_gap_eV": {"HSE06": 5.77, "DD-r²SCAN": 6.95, "HISS": 6.62, "r²SCAN": 4.99}, "level_above_valence_band_eV": {"HSE06": 2.85, "DD-r²SCAN": 3.51, "HISS": 3.49, "r²SCAN": 2.24}, "distance_between_the_minima_u½Å": {"HSE06": 5.14, "DD-r²SCAN": 4.56, "HISS": 4.45, "r²SCAN": 4.94}, "longest_move_of_an_atom_Å": {"HSE06": 0.86, "DD-r²SCAN": 0.76, "HISS": 0.74, "r²SCAN": 0.82}, "part_of_each_relaxation_energy_from_ions_beyond_the_cell_eV": 0.21, "states": [{"charge": 0, "net_spin_μB": 1, "structure_in_HSE06": "One Ti lies 0.81 Å from a 4-fold site of Si, with 4 N at 1.88 to 2.26 Å and 1 Si at 2.26 Å. One Si lies 0.31 Å from a 3-fold site of N, with 2 Si at 2.13 Å and 1 Ti at 2.26 Å. Those two atoms are 2.26 Å apart.", "relaxation_energy_eV": {"HSE06": 0.88, "DD-r²SCAN": 0.87, "HISS": 0.91, "r²SCAN": 0.8}, "phonon_energy_meV": {"HSE06": 24, "DD-r²SCAN": 24, "HISS": 25, "r²SCAN": 24}, "Huang_Rhys_factor": {"HSE06": 29.0, "DD-r²SCAN": 29.0, "HISS": 30.0, "r²SCAN": 26.0}}, {"charge": -1, "net_spin_μB": 0, "structure_in_HSE06": "One Ti lies 0.59 Å from a 4-fold site of Si, with 4 N at 1.85 to 2.49 Å and 1 Si at 2.26 Å. One Si lies between the sites, with 2 Si at 2.17 Å and 1 Ti at 2.26 Å. Those two atoms are 2.26 Å apart.", "relaxation_energy_eV": {"HSE06": 0.93, "DD-r²SCAN": 0.91, "HISS": 0.91, "r²SCAN": 0.88}, "phonon_energy_meV": {"HSE06": 20, "DD-r²SCAN": 19, "HISS": 20, "r²SCAN": 18}, "Huang_Rhys_factor": {"HSE06": 39.0, "DD-r²SCAN": 39.0, "HISS": 37.0, "r²SCAN": 39.0}}], "electron_capture": {"reaction": "Si_N–Ti_Si(0) + e⁻ → Si_N–Ti_Si(-1)", "centre": "neutral", "energy_released_eV": {"HSE06": 2.91, "DD-r²SCAN": 3.44, "HISS": 3.14, "r²SCAN": 2.75}, "barrier_rests_on_an_extended_curve_in": "HSE06, DD-r²SCAN, HISS and r²SCAN", "barrier_on_the_curves_eV": {"DD-r²SCAN": "over 2.5"}, "Marcus's_barrier_eV": {"HSE06": 1.11, "DD-r²SCAN": 1.83, "HISS": 1.37, "r²SCAN": 1.09}, "emitted_light_eV": {"HSE06": 1.98, "DD-r²SCAN": 2.53, "HISS": 2.23, "r²SCAN": 1.87}, "its_width_at_0_K_eV": {"HSE06": 0.46, "DD-r²SCAN": 0.47, "HISS": 0.47, "r²SCAN": 0.46}, "absorbed_light_that_frees_the_carrier_eV": {"HSE06": 3.79, "DD-r²SCAN": 4.31, "HISS": 4.05, "r²SCAN": 3.55}, "doubts_on_the_cross_section": "In HSE06 the capture releases over three times its relaxation energy, where one vibration gives far too little, and other routes usually take over. With the coupling at Si_N–Ti_Si(0) instead, HSE06 gives under 1e-24 cm².", "direct_multiphonon_cross_section_at_300_K_cm²": {"HSE06": 6.3e-23, "DD-r²SCAN": "under 1e-24", "HISS": 1.3e-24, "r²SCAN": 3.2e-22}, "in_HSE06": {"coupling_eV_per_u½Å": 0.038, "coupling_taken_at": "Si_N–Ti_Si(-1)", "Sommerfeld_factor_at_300_K": 1.0, "coefficient_at_300_K_cm³_per_s": 8.6e-16, "cross_section_cm²": {"150 K": 2.1e-23, "450 K": 2.5e-22}, "its_activation_energy_near_300_K_eV": 0.07}}, "hole_capture": {"reaction": "Si_N–Ti_Si(-1) + h⁺ → Si_N–Ti_Si(0)", "centre": "attractive", "energy_released_eV": {"HSE06": 2.85, "DD-r²SCAN": 3.51, "HISS": 3.49, "r²SCAN": 2.24}, "barrier_on_the_curves_eV": {"HSE06": "not found, as the level stops moving", "DD-r²SCAN": "not found, as the level stops moving", "HISS": "not found, as the level stops moving", "r²SCAN": "not found, as the level stops moving"}, "Marcus's_barrier_eV": {"HSE06": 1.05, "DD-r²SCAN": 1.92, "HISS": 1.83, "r²SCAN": 0.59}, "emitted_light_eV": {"HSE06": 1.98, "DD-r²SCAN": 2.64, "HISS": 2.58, "r²SCAN": 1.44}, "its_width_at_0_K_eV": {"HSE06": 0.41, "DD-r²SCAN": 0.42, "HISS": 0.43, "r²SCAN": 0.4}, "absorbed_light_that_frees_the_carrier_eV": {"HSE06": 3.79, "DD-r²SCAN": 4.42, "HISS": 4.39, "r²SCAN": 3.12}, "no_cross_section": "The curves give none."}, "agreement_between_methods": {"the_level_lies": {"in the gap's lower half": "HSE06 and r²SCAN", "in the gap's upper half": "DD-r²SCAN and HISS"}, "the_electron's_capture_is": {"inverted": "HSE06, DD-r²SCAN, HISS and r²SCAN"}, "the_hole's_capture_is": {"inverted": "HSE06, DD-r²SCAN, HISS and r²SCAN"}, "range_of_λ_among_the_hybrids_as_percent_of_its_mean": 2}, "atoms_in_HSE06": {"orbital_that_takes_the_carrier": "By Löwdin's projections at x = 0.5 and one k-point, which can make like atoms differ, it has 58% on Si1 (mostly p) and 18% on Ti1 (mostly d), and 1% on the half of the atoms that is furthest from the defect.", "bonds_and_near_distances_that_change_most_Å_from_0_to_-1": ["N4–Ti1 2.264 → 2.492", "Si2–Si1 2.135 → 2.169", "Si3–Si1 2.135 → 2.169", "Si3–N6 1.740 → 1.773", "Si2–N5 1.740 → 1.773", "N1–Ti1 1.884 → 1.854"], "columns": "atom | place at x = 0, in Å from the defect's middle | move to x = 1, in Å | moments at x = 0 and 1, in μB | Bader charges likewise", "nearest_atoms": ["Ti1 | 0.07 -1.13 0.00 | -0.06 0.22 0.00 | 0.09 0.00 | 1.86 1.74", "Si1 | -0.07 1.13 0.00 | 0.85 0.10 0.00 | 0.48 0.00 | 0.87 0.51", "N1 | -1.81 -1.18 -0.01 | -0.01 0.05 0.00 | 0.02 0.00 | -2.15 -2.17", "N2 | 0.90 -0.94 -1.69 | -0.05 -0.10 -0.02 | 0.04 0.00 | -2.15 -2.19", "N3 | 0.91 -0.94 1.69 | -0.05 -0.10 0.02 | 0.04 0.00 | -2.15 -2.19", "Si2 | -0.25 2.45 1.67 | 0.05 -0.07 -0.10 | 0.05 0.00 | 2.92 1.80", "Si3 | -0.24 2.45 -1.67 | 0.05 -0.07 0.10 | 0.05 0.00 | 2.92 1.80", "N4 | -0.24 -3.37 -0.01 | -0.01 -0.01 0.00 | 0.00 0.00 | -2.37 -2.39", "N5 | 1.16 3.47 1.51 | -0.06 0.12 0.03 | 0.02 0.00 | -2.39 -2.39", "N6 | 1.16 3.47 -1.51 | -0.06 0.12 -0.03 | 0.02 0.00 | -2.39 -2.39"], "Bader_electrons_on_no_atom_in_the_whole_cell": [2.15, 0.0]}, "curves_in_HSE06": {"columns": "x | Q in u½Å | the cell's energy in eV above its own minimum, of Si_N–Ti_Si(0) | of Si_N–Ti_Si(-1). Brackets mark a point that the curve leaves out, as one charge's electrons are changing their state there or before it, and a dash one that wasn't obtained.", "points": ["-0.95 | -4.90 | 2.675 | –", "-0.74 | -3.80 | 1.445 | (3.141)", "-0.51 | -2.60 | 0.621 | (2.285)", "-0.30 | -1.52 | 0.196 | 1.490", "0.00 | 0.00 | 0.000 | 0.728", "0.12 | 0.64 | 0.027 | 0.525", "0.25 | 1.28 | 0.094 | 0.375", "0.38 | 1.93 | 0.185 | 0.263", "0.50 | 2.57 | 0.284 | 0.179", "0.62 | 3.21 | 0.382 | 0.111", "0.75 | 3.85 | 0.476 | 0.056", "0.88 | 4.49 | 0.570 | 0.016", "1.00 | 5.14 | 0.671 | 0.000", "1.35 | 6.94 | (1.061) | 0.206", "1.57 | 8.08 | (1.497) | 0.638", "1.81 | 9.30 | – | 1.405", "2.07 | 10.63 | – | 2.580"]}, "host_crystal": {"primitive_cell_Å": ["0.0000 0.0000 -2.9061", "3.8027 -6.5865 0.0000", "-7.6055 0.0000 0.0000"], "supercell_matrix": [[0, 2, 1], [0, 1, -1], [-4, -1, 0]], "nearest_image_Å": 13.2, "means_over_directions_in_r²SCAN": {"optical_permittivity": 4.02, "static_permittivity": 7.75, "mean_longitudinal_optical_phonon_meV": 130}, "masses_of_one_band_and_valley_in_HSE06": {"electron": {"density_of_states": 0.71, "harmonic_mean": 0.47}, "hole": {"density_of_states": 1.0, "harmonic_mean": 0.96}}}, "notes_on_the_results": {"notes_with_values_in_HSE06_unless_they_name_another_method": ["This Si_N–Ti_Si(0) lies 1.16 eV above the lowest that was found at that charge, which lies on site 1 of N's 2 kinds (3 Si at a mean 1.73 Å in the crystal) and is no longer the defect as it's named. The level between the two charges' lowest states, which needs a change of site, is at 4.01 eV from the valence band's edge.", "Si_N–Ti_Si(-1) is never the lowest charge if another defect of the same atoms counts at 0 (a negative U), by at least 0.00 eV: 0 and -2 are equal at 4.01 eV from the valence band's edge, though their lowest states and its own aren't all on one kind of site.", "At the other charge's structure Si_N–Ti_Si(-1) has a lower electronic state than the one whose values are given: by 0.06 eV in HSE06 (net spin 0 μB), 0.16 eV in DD-r²SCAN (net spin 0 μB) and 0.24 eV in HISS (net spin 0 μB).", "In HSE06, DD-r²SCAN, HISS and r²SCAN the level stops moving along the line before it reaches the valence band. An excited state, which an extended curve may follow, or other motions could still take it there, so this doesn't show that holes are captured slowly.", "In HSE06, DD-r²SCAN, HISS and r²SCAN an atom moves by over 0.6 Å, so one straight vibration describes the change only roughly."]}, "run_times": ["HSE06 relaxation and search for lower electronic states in our DFT code, 4 runs (168 atoms): 24 to 163 s each on one H100.", "HSE06 in our DFT code: both charges' relaxations, the points of both curves, and the searches for lower electronic states (168 atoms): 265 s on one H100.", "HSE06 relaxation of the perfect supercell, and band edges in the primitive cell, in our DFT code (168 atoms): 27 s on one H200.", "HSE06 electron–phonon couplings with the band edges in our DFT code (168 atoms): 103 s on one H100.", "DD-r²SCAN in our DFT code: both charges' relaxations, the points of both curves, and the searches for lower electronic states (168 atoms): 221 s on one H100.", "DD-r²SCAN relaxation of the perfect supercell, and band edges in the primitive cell, in our DFT code (168 atoms): 17 s on one H200.", "HISS in our DFT code: both charges' relaxations, the points of both curves, and the searches for lower electronic states (168 atoms): 216 s on one H100.", "HISS relaxation of the perfect supercell, and band edges in the primitive cell, in our DFT code (168 atoms): 37 s on one H200.", "r²SCAN in our DFT code: both charges' relaxations, the points of both curves, and the searches for lower electronic states (168 atoms): 717 s on 32 vCPUs (AMD EPYC 9755).", "r²SCAN relaxation of the perfect supercell, and band edges in the primitive cell, in our DFT code (168 atoms): 12 s on 32 vCPUs (AMD EPYC)."]}